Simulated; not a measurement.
{"formula": "Sr2PdSn8", "space_group": "P4/mmm", "property": "orbital make-up of the electronic states", "method": {"name": "r²SCAN, with Löwdin's projections of the states", "program": "our DFT code", "known_error": "In our tests on 61 crystals, our DFT code and VASP agreed within 0.05 eV on a centre and 1 point on a share nine times in ten, but another choice of orbitals often changes a share by 10 to 60% of itself, and typically moves a centre by 0.1 eV, or by 0.3 for an early metal's d and 0.7 for a metal's p."}, "notes": ["Our DFT code projects the states on free atoms' orbitals, made orthogonal by Löwdin's method, and our own script averages over energy, so counts and shares are approximate.", "A shell's centre is the mean energy of the middle 80% of its filled states, over all its element's atoms, and its marks are the means around their 10% and 90% points. Its count includes its share of the bonds, so a formally empty shell has one too.", "Energies are from the Fermi level, and states are counted down to −12 eV, or −17 for Sn 5s and Sn 5p. A shell may have gaps between its marks, so its centre is a mean and needn't be a level. Weight in a distant band can pull a mark far out, and the centre too.", "Densities of states are of both spins, and are converged to about 5%, except beside narrow peaks and in dips. Those at the Fermi level are averaged over about 0.1 eV, so beside a steep edge they take in its tail.", "The rest of the states lies in shells that aren't named, such as most elements' outer s, or in no orbital, as between the atoms. Most metals' empty p shells aren't projected on, so their neighbours' counts and shares take in part of that weight.", "The empty d shell of Sr is projected on for the shares, and not for the counts.", "The d shell of Sr is wide enough to take in part of the neighbours' states, so its weight at the Fermi level can be too high.", "These states are calculated without spin–orbit coupling, which would split Sn 5p.", "The remaining notes are on the crystal's structure and ground state.", "r²SCAN puts grey tin, the reference for Sn, about 0.1 eV per atom too far below white tin, the metal (against the real difference in Mehl et al., arXiv:2010.07168). So a metal's formation energy can be about 0.1 eV too high for each Sn atom, as our fit to measured intermetallics also finds, with a wide scatter. That changes its energy above the hull only where elemental Sn is a competing phase."], "structure": {"cell": {"a": 4.836, "c": 12.653}, "sites": [["Sr", "2g", 0, 0, 0.3089], ["Pd", "1a", 0, 0, 0], ["Sn", "2e", 0, 0.5, 0.5], ["Sn", "2h", 0.5, 0.5, 0.3082], ["Sn", "4i", 0, 0.5, 0.1201]], "relaxed_in": "r²SCAN", "starting_structure": "a calculated one from the Alexandria database"}, "values": {"filled_shells": {"Pd 4d": {"electrons_per_atom": 9.3, "centre_eV": -3.76, "lower_mark_eV": -5.2, "upper_mark_eV": -2.3}, "Sn 5s": {"electrons_per_atom": 1.7, "centre_eV": -7.01, "lower_mark_eV": -9.5, "upper_mark_eV": -2.1}, "Sn 5p": {"electrons_per_atom": 2.6, "centre_eV": -2.88, "lower_mark_eV": -7.3, "upper_mark_eV": -0.7}}, "states_at_the_fermi_level_per_eV_per_atom": 0.36, "mean_states_per_eV_per_atom_in_ranges_from_the_fermi_level": {"−1.5 to 0 eV": 0.45, "−0.3 to 0 eV": 0.33, "0 to 0.3 eV": 0.4, "0 to 1.5 eV": 0.48}, "shares_at_the_fermi_level_percent": {"Sn 5p": 64, "Sn 5s": 14, "Sr 4d": 13, "Pd 4d": 5, "the rest": 5}, "states_at_the_fermi_level_per_eV_per_atom_of_its_element": {"Sr 4d": 0.25, "Pd 4d": 0.21, "Sn 5s": 0.066, "Sn 5p": 0.31}}, "ground_state": {"method": "r²SCAN", "program": "our DFT code", "energy_above_hull_meV_per_atom": 105, "magnetic_order": "none"}, "notes_on_the_results": {"notes": ["Within 1.5 eV of the Fermi level the density of states, per eV and atom and averaged over about 0.1 eV, is highest (0.59) at −1.05 eV. Within 1.5 eV of the Fermi level it is lowest (0.29) at −0.30 eV."]}, "run_times": {"this_property": ["Our DFT code, r²SCAN single point with density of states, 2 runs (11 atoms, 192 k-points, 1,176-point k-mesh for the density of states): 22 to 28 s each on 16 vCPUs (AMD EPYC).", "Of these, the runs added for the analysis of the shells (methods run: r²SCAN) used 5.9 vCPU-minutes.", "Of these, the runs added for the analysis of the Fermi level (methods run: r²SCAN) used 7.5 vCPU-minutes.", "A calculation may also rest on runs that weren't added for it."]}}